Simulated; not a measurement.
{"material": "Cmcm TiSi₂(010) on Fd-3m LaNi₂(100)", "family": "joints between two conductors", "design": {"substrate": "LaNi2", "film": "TiSi2 Cmcm", "fit": 1}, "method": "One abrupt interface between two stoichiometric slabs in vacuum, at 0 K, with the film strained to the substrate. Indices are on the axes of each space group's standard setting. Each crystal was relaxed beforehand in r²SCAN+rVV10 in VASP. The learned potential PET-MAD ranked its faces and endings, and with D3 chose the arrangement, and but for magnetic metals and some other magnets set the film's thinning and inner displacements and each slab's far face, which DFT holds as they are. r²SCAN+rVV10 in our DFT code (PAW, 480 eV, dipole correction) relaxed up to 6 Å on each side of the interface, and the same atoms of each slab alone, for up to three pairs of endings. The values are those of the pair with the highest work of separation less the cost of its two cuts, which is the potential's less what the bare slabs gain in DFT.", "check_against_measurements": {"summary": "The works were compared with published values for 30 pairs. The 6 pairs of solid elements, whose values rest on estimated surface energies, were 0.27 J/m² off (root mean square), but the 24 of a metal on a carbide, nitride or boride, mostly measured as liquid drops and then raised by 28% (the median by which the solid metals' calculated surface energies exceed their liquids' measured surface tensions), were 1.3 J/m² too high on average, and their differences hardly beat predicting none (1.15 against 1.26 J/m²). The work functions of 41 faces, nearly all of elements, were 0.31 eV off, and 0.11 eV too low on average. Works between other compounds, and the distance, are unchecked. About a fifth of the library was added after this comparison: most of its magnets, ordered alloys and semimetals, every crystal of over 24 atoms, and those with Pr, Nd or a noble gas.", "properties": {"work of separation": {"bar": "missed, with an error in a change of 1.18 J/m², against a bar of 0.45 and 1.44 for predicting no change", "least_change_taken_as_resolved": "1.45 J/m²"}, "contact potential": {"bar": "missed, with an error in a change of 0.41 eV, against a bar of 0.30 and 0.82 for predicting no change", "least_change_taken_as_resolved": "0.45 eV"}}}, "warnings": ["Nothing tests how far the two crystals would react in time, or whether this interface could be grown. Other faces, endings or oxygen contents can give very different values."], "caution": "Some of these results are doubtful; see the notes after them.", "substrate": {"formula": "LaNi2", "space_group": "Fd-3m", "lattice_lengths_A": [7.277, 7.277, 7.277], "face": "(100)", "cells_in_the_ending": 1, "outer_planes_before_relaxing": "Ni₂, La at 0.9 Å, Ni₂ at 1.8 Å, La at 2.7 Å", "on_the_relaxed_bare_face": "each element's outermost atom lies at a depth of 0.0 Å for La and 0.0 Å for Ni", "bare_work_function_eV": 3.45}, "film": {"formula": "TiSi2", "space_group": "Cmcm", "lattice_lengths_A": [3.522, 13.501, 3.563], "face": "(010)", "cells_in_the_ending": 1, "outer_planes_before_relaxing": "Si₂, Ti at 2.0 Å, Si at 2.6 Å", "on_the_relaxed_bare_face": "each element's outermost atom lies at a depth of 0.0 Å for Si and 2.1 Å for Ti", "note": "The lattice lengths are the unstrained crystal's, and the bare levels the strained film's.", "bare_work_function_eV": 5.26}, "fit": "2 cells of TiSi₂(010) on 1 of LaNi₂(100), with [101] along [011], in 26.5 Å² and 45 atoms; the film is strained by +3.3% and +2.1% in the plane and −1.2% along its normal", "values": {"work_of_separation_J_per_m2": 3.99, "shortest_distance_across_A": 2.21, "contact_potential_eV": 1.81}, "standard_errors": {"work_of_separation_J_per_m2": 0.23, "contact_potential_eV": 0.53, "shortest_distance_across_A": 0.03}, "definitions": {"work_of_separation_J_per_m2": "The energy to part the interface into two relaxed slabs, with the film still strained.", "shortest_distance_across_A": "The shortest distance between an atom of the substrate and one of the film.", "contact_potential_eV": "The film's work function less the substrate's, on the bare faces that join.", "standard_errors": "Rough allowances for tied endings, a field in a slab, charge in r²SCAN's bands or a semimetal's gap on the k-mesh. They aren't statistical, and leave out the method's own error."}, "search": ["the learned potential PET-MAD, with D3's dispersion, relaxed 72 placings of 9 pairs of endings, and has a work of separation of 4.03 J/m² for this one", "LaNi₂ ends, before relaxing and in one cell of its face, in Ni₂, La at 0.9 Å, Ni₂ at 1.8 Å, La at 2.7 Å", "TiSi₂ ends, before relaxing and in one cell of its face, in Si₂, Ti at 2.0 Å, Si at 2.6 Å"], "other_endings": ["in the same DFT with LaNi₂ ending in La, Ni at 0.9 Å, Ni₂ at 2.7 Å (the cut goes through a plane of Ni₂, and leaves it partly filled, with Ni), which ranks 0.34 J/m² behind: contact potential +2.40 eV and work of separation 3.67 J/m², with a bare work function of 2.86 eV for LaNi₂ and Si–Ni nearest across (its joined cell's furthest atom, of La, moved 2.80 Å; less sure, for a rearranged joined cell, a rearranged bare slab and a slab that may have changed form)", "in the same DFT with TiSi₂ ending in Si, Ti at 0.6 Å, Si₂ at 2.6 Å, which ranks 0.43 J/m² behind: contact potential +0.75 eV and work of separation 3.54 J/m², with a bare work function of 4.20 eV for TiSi₂ and Si–Ni nearest across (its joined cell's furthest atom, of Si, moved 0.51 Å)", "another pair of endings ties with the first, in this ranking or in the potential's alone, so its values could have come first"], "bonding": "shortest distance across 2.21 Å (Si–Ni, the film's atom first); contacts within 1.17 times their covalent radii and 0.7 Å of both atoms' shortest: Si–Ni 30.2 per nm² at 2.21–2.39 Å", "structure": {"cell_A": [[5.145, 0.0, 0.0], [0.0, 5.145, 0.0], [0.0, 0.0, 38.4]], "symbols": "La Ni Ni La Ni Ni La Ni Ni La Ni Ni La Ni Ni La Ni Ni La Ni Ni Ti Si Si Ti Si Si Ti Si Si Ti Si Si Ti Si Si Ti Si Si Ti Si Si Ti Si Si", "substrate_atoms": 21, "positions_from_the_learned_potential_A": [[2.57, 5.13, 7.04], [0.0, 3.89, 8.13], [5.15, 1.24, 8.13], [2.57, 2.56, 8.9], [3.81, 5.14, 9.79], [1.34, 5.14, 9.79], [0.0, 2.57, 10.73], [2.57, 1.29, 11.62], [2.57, 3.85, 11.62], [0.0, 0.0, 12.52], [1.29, 2.57, 13.43], [3.86, 2.57, 13.43], [2.58, 5.14, 14.34], [0.01, 3.86, 15.23], [0.0, 1.26, 15.2], [2.58, 2.56, 16.12], [3.85, 5.11, 17.04], [1.3, 5.11, 17.04], [0.01, 2.4, 17.82], [2.57, 1.37, 19.08], [2.57, 3.92, 18.88], [0.0, 1.45, 31.36], [0.0, 4.02, 31.21], [3.86, 0.17, 29.5], [1.29, 0.17, 28.9], [0.01, 1.46, 26.95], [0.01, 4.03, 26.94], [3.86, 0.17, 24.97], [1.3, 0.18, 24.4], [2.57, 4.0, 22.85], [5.14, 4.09, 22.31], [3.97, 0.05, 20.17], [1.15, 0.05, 20.13], [2.57, 4.02, 31.36], [2.57, 1.45, 31.21], [1.29, 2.74, 29.5], [3.86, 2.74, 28.9], [2.58, 4.03, 26.95], [2.58, 1.46, 26.94], [1.29, 2.74, 24.97], [3.86, 2.74, 24.42], [0.01, 1.48, 22.85], [2.59, 1.4, 22.25], [1.28, 2.72, 20.46], [3.87, 2.72, 20.44]], "relaxed_positions_A": [[2.57, 5.13, 7.04], [0.0, 3.89, 8.13], [5.15, 1.24, 8.13], [2.57, 2.56, 8.9], [3.81, 5.14, 9.79], [1.34, 5.14, 9.79], [0.0, 2.57, 10.73], [2.57, 1.29, 11.62], [2.57, 3.85, 11.62], [0.0, 0.0, 12.52], [1.29, 2.57, 13.43], [3.86, 2.57, 13.43], [2.57, 5.12, 14.36], [0.0, 3.72, 15.22], [-0.0, 1.2, 15.19], [2.57, 2.52, 16.28], [3.88, 4.92, 16.93], [1.27, 4.92, 16.93], [0.0, 2.01, 18.09], [2.57, 1.84, 19.52], [2.57, 4.41, 19.02], [-0.01, 1.83, 31.66], [-0.01, 4.41, 31.5], [3.85, 0.55, 29.79], [1.28, 0.55, 29.19], [-0.0, 1.84, 27.25], [-0.0, 4.41, 27.23], [3.86, 0.55, 25.27], [1.29, 0.56, 24.69], [2.57, 4.41, 23.1], [5.14, 4.42, 22.63], [3.96, 0.46, 20.55], [1.18, 0.46, 20.54], [2.57, 4.4, 31.66], [2.56, 1.83, 31.5], [1.28, 3.12, 29.79], [3.85, 3.12, 29.19], [2.57, 4.41, 27.25], [2.57, 1.84, 27.23], [1.28, 3.12, 25.27], [3.85, 3.11, 24.69], [-0.0, 1.84, 23.1], [2.57, 1.84, 22.54], [1.21, 3.22, 20.59], [3.94, 3.22, 20.59]], "largest_force_eV_per_A": 0.035}, "notes_on_the_results": {"warnings": ["The crystals have begun to react or mix, and the values include that. These atoms have lost at least half of their shortest bonds to their own crystal, and are bonded to the other: 1 Ni of LaNi₂ (from Ni to Si)."]}, "run_times": ["structure search with the learned potential PET-MAD and D3 (45 atoms): 237 s on 16 vCPUs (AMD EPYC).", "r²SCAN+rVV10 relaxation of a slab in our DFT code, 7 runs (21 to 45 atoms): 39 to 361 s each on 16 vCPUs (AMD EPYC).", "r²SCAN+rVV10 single point of a slab in our DFT code, 7 runs (21 to 45 atoms): 14 to 71 s each on 16 vCPUs (AMD EPYC)."]}